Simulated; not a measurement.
{"material": "amorphous Si₉₅B₅ oxynitride with 58% N", "family": "silicate glasses and oxynitrides", "design": {"base": "Si", "second": "B", "second_percent": 5, "third": null, "third_percent": 0, "fourth": null, "fourth_percent": 0, "nitrogen": 58}, "nominal_atomic_percent": {"B": 1.98, "N": 35.08, "O": 25.41, "Si": 37.53}, "method": "One cell of this glass, which learned potentials quenched from the melt and DFT then relaxed. One cell's values scatter about the glass's. Springs kept the hot anions from pairing. So fast a quench leaves more disorder than a real glass has, and the composition may really crystallise or unmix. VASP then calculated the cells in r²SCAN+rVV10 at one k-point, without spin. A cell counts as relaxed if no force is over 0.15 eV/Å. A learned potential proposes how the ions follow a strain or a field, and directions in which it slides are pinned. That can leave one cell's modulus a fifth too high. The moduli are Voigt's averages, an upper bound. Neighbours are counted within 1.32 times the cation's usual distance to its three nearest anions, and their means are over the cations. The mean bond length averages each kind of bond's median. The formation energy is from the elements' crystals and molecules, whose runs had their own cutoff and k-meshes, with no correction. The electrons' responses are plain r²SCAN's. The spectrum is of independent electrons on a finer mesh, with the empty bands raised by HSE06's shift. Tauc's line is fitted where α is 30,000 to 200,000 per cm, and no gap is given where it ends well below the cells' lowest transitions. The index is at 633 nm, from ε∞ in a finite field, with that spectrum's dispersion.", "check_against_measurements": {"summary": "Against measurements on dense films and bulk glasses of oxides and oxynitrides, this method's mean error, and its root-mean-square error in a change, were: density 1% low and 5% (45 cases); Young's modulus 18% low and 21% (29 cases); index 1% high and 3% (34 cases); dielectric constant κ 3% low and 37% (76 cases); Tauc gap 13% low and 23% (31 cases, and 1 with no value). Over amorphous materials of all sorts, they were 1% high and 2% for 50 bond lengths, and 1% high and 13% for 53 coordination numbers. No formation energy or thermal conductivity was compared.", "properties": {"density": {"bar": "met", "least_change_taken_as_resolved": "12%"}, "Young's modulus": {"bar": "missed, with an error in a change of 21% (23% among films), against a bar of 11% and 64% for predicting no change", "least_change_taken_as_resolved": "26%"}, "refractive index": {"bar": "missed, with an error in a change of 4.1% among films, against a bar of 3.5% and 19% for predicting no change", "least_change_taken_as_resolved": "7%"}, "dielectric constant κ": {"bar": "missed, with an error in a change of 37% (45% among films), against a bar of 15% and 90% for predicting no change", "least_change_taken_as_resolved": "57%"}, "Tauc gap": {"bar": "missed, with an error in a change of 23%, against a bar of 9% and 39% for predicting no change", "least_change_taken_as_resolved": "26%"}, "mean bond length": {"bar": "missed, with an error in a change of 2.7% among films, against a bar of 2% and 22% for predicting no change", "least_change_taken_as_resolved": "4%"}, "mean coordination number": {"bar": "missed, with an error in a change of 13% (15% among films), against a bar of 10% and 69% for predicting no change", "least_change_taken_as_resolved": "17%"}}}, "atoms_in_the_cell": {"B": 2, "N": 36, "O": 25, "Si": 38}, "density_g_per_cm3": 2.832, "youngs_modulus_gpa": 184.993, "mean_coordination": 3.975, "mean_bond_length_angstrom": 1.695, "formation_energy_ev_per_atom": -1.76, "static_dielectric_constant": 6.443, "refractive_index": 1.815, "tauc_gap_ev": 5.48, "bulk_modulus_gpa": 116.237, "shear_modulus_gpa": 74.911, "electronic_dielectric_constant": 3.225, "hse06_gap_between_levels_at_gamma_ev": 4.697, "failures": [], "structure_from_the_learned_potential": {"cubic_cell_side_angstrom": 10.55, "positions_angstrom": {"B": [[2.867, 5.154, 1.931], [0.892, 1.87, 8.039]], "N": [[9.149, 6.123, 8.605], [5.516, 9.419, 7.616], [10.485, 5.453, 0.595], [9.188, 2.563, 1.874], [6.662, 6.844, 7.284], [5.541, 1.485, 8.653], [5.972, 4.381, 5.203], [10.493, 0.869, 8.543], [7.08, 4.029, 8.433], [1.916, 2.401, 8.923], [1.9, 4.62, 2.88], [5.909, 3.032, 0.308], [2.613, 6.226, 1.008], [5.861, 10.5, 0.029], [3.169, 3.827, 5.114], [3.577, 6.108, 5.917], [8.152, 4.695, 0.393], [4.467, 3.73, 7.44], [4.011, 4.256, 2.074], [8.232, 1.999, 10.084], [6.452, 8.466, 2.08], [2.992, 1.84, 3.353], [8.034, 3.291, 4.422], [1.68, 10.527, 10.393], [1.622, 10.17, 2.583], [8.468, 7.452, 0.475], [5.27, 8.386, 4.918], [0.215, 1.866, 3.967], [9.194, 10.393, 0.312], [3.714, 1.913, 0.39], [9.278, 7.871, 6.501], [3.896, 7.436, 8.902], [7.34, 6.651, 4.387], [10.167, 8.748, 9.05], [9.744, 4.577, 3.143], [0.618, 8.252, 0.828]], "O": [[2.486, 8.103, 4.156], [5.578, 2.048, 3.88], [4.841, 10.483, 2.666], [0.906, 2.094, 6.673], [2.027, 9.543, 8.079], [5.331, 6.655, 0.55], [0.579, 6.795, 2.879], [6.542, 2.081, 6.411], [7.727, 9.102, 5.19], [7.839, 10.47, 8.411], [4.644, 6.688, 3.41], [0.792, 5.422, 5.234], [3.397, 8.548, 6.431], [1.231, 7.176, 7.637], [10.384, 8.909, 4.256], [4.356, 0.319, 5.338], [3.344, 8.651, 0.809], [1.261, 2.084, 1.303], [3.577, 4.318, 9.861], [1.599, 10.479, 5.199], [7.352, 0.617, 2.113], [8.384, 5.185, 6.25], [6.483, 8.2, 9.609], [9.669, 0.229, 5.918], [1.996, 4.602, 7.504]], "Si": [[8.482, 1.232, 1.095], [3.844, 7.364, 4.751], [5.234, 1.518, 10.328], [9.623, 8.738, 0.16], [1.893, 9.392, 1.072], [6.038, 7.582, 3.579], [7.629, 7.561, 5.902], [6.124, 10.134, 1.727], [9.345, 9.252, 5.464], [5.914, 2.851, 7.72], [2.112, 1.618, 10.499], [10.126, 7.442, 7.913], [9.074, 5.989, 10.312], [4.485, 4.592, 5.919], [0.458, 1.068, 5.49], [3.015, 3.724, 8.431], [7.541, 4.985, 4.856], [9.477, 4.253, 1.45], [0.586, 5.378, 3.62], [0.813, 10.009, 9.012], [7.761, 5.48, 7.732], [2.188, 5.031, 5.944], [4.378, 0.964, 3.826], [4.309, 3.552, 0.589], [6.712, 7.619, 0.586], [4.741, 9.491, 6.089], [6.252, 10.464, 8.785], [0.951, 6.658, 1.285], [2.631, 8.052, 7.807], [8.969, 0.685, 9.293], [1.404, 9.302, 4.055], [7.352, 3.478, 10.068], [6.523, 2.757, 4.949], [5.575, 7.813, 8.295], [9.436, 2.912, 3.529], [3.798, 7.196, 0.16], [3.12, 3.55, 3.445], [1.469, 1.343, 2.761]]}}, "structure_relaxed_by_dft": {"cubic_cell_side_angstrom": 10.533, "positions_angstrom": {"B": [[2.861, 5.145, 1.94], [0.9, 1.877, 8.027]], "N": [[9.143, 6.108, 8.582], [5.503, 9.398, 7.603], [10.465, 5.436, 0.608], [9.165, 2.57, 1.874], [6.653, 6.827, 7.263], [5.545, 1.471, 8.642], [5.959, 4.367, 5.198], [10.485, 0.874, 8.524], [7.078, 4.015, 8.407], [1.919, 2.405, 8.918], [1.892, 4.622, 2.899], [5.905, 3.026, 0.305], [2.615, 6.215, 1.016], [5.851, 10.478, 0.033], [3.145, 3.811, 5.128], [3.573, 6.097, 5.915], [8.13, 4.696, 0.39], [4.46, 3.715, 7.442], [4.002, 4.247, 2.088], [8.228, 2.0, 10.066], [6.441, 8.445, 2.068], [2.981, 1.838, 3.345], [8.014, 3.275, 4.421], [1.686, 10.511, 10.371], [1.623, 10.15, 2.574], [8.461, 7.442, 0.465], [5.259, 8.376, 4.901], [0.218, 1.864, 3.959], [9.187, 10.382, 0.31], [3.712, 1.913, 0.398], [9.263, 7.866, 6.483], [3.893, 7.415, 8.884], [7.324, 6.634, 4.365], [10.157, 8.735, 9.031], [9.711, 4.579, 3.156], [0.635, 8.235, 0.81]], "O": [[2.461, 8.075, 4.154], [5.556, 2.055, 3.861], [4.827, 10.457, 2.666], [0.912, 2.103, 6.659], [2.038, 9.526, 8.053], [5.344, 6.618, 0.531], [0.566, 6.792, 2.874], [6.521, 2.059, 6.394], [7.696, 9.094, 5.182], [7.833, 10.44, 8.398], [4.625, 6.677, 3.402], [0.782, 5.422, 5.244], [3.401, 8.525, 6.407], [1.23, 7.165, 7.608], [10.341, 8.913, 4.234], [4.344, 0.325, 5.328], [3.363, 8.628, 0.809], [1.25, 2.09, 1.298], [3.577, 4.326, 9.864], [1.592, 10.455, 5.196], [7.338, 0.615, 2.111], [8.382, 5.197, 6.224], [6.465, 8.197, 9.589], [9.641, 0.246, 5.905], [1.993, 4.607, 7.515]], "Si": [[8.471, 1.232, 1.093], [3.828, 7.357, 4.752], [5.225, 1.512, 10.312], [9.617, 8.726, 0.161], [1.908, 9.372, 1.06], [6.024, 7.568, 3.569], [7.616, 7.539, 5.884], [6.109, 10.11, 1.724], [9.313, 9.251, 5.456], [5.906, 2.834, 7.707], [2.111, 1.617, 10.487], [10.111, 7.432, 7.892], [9.068, 5.977, 10.287], [4.475, 4.574, 5.921], [0.461, 1.072, 5.481], [3.016, 3.724, 8.435], [7.528, 4.972, 4.835], [9.444, 4.26, 1.461], [0.572, 5.381, 3.627], [0.824, 9.995, 8.987], [7.755, 5.466, 7.711], [2.176, 5.033, 5.954], [4.36, 0.964, 3.815], [4.312, 3.548, 0.605], [6.711, 7.602, 0.577], [4.741, 9.48, 6.075], [6.244, 10.429, 8.776], [0.955, 6.646, 1.285], [2.635, 8.031, 7.785], [8.962, 0.687, 9.27], [1.388, 9.283, 4.042], [7.344, 3.471, 10.046], [6.504, 2.747, 4.937], [5.567, 7.791, 8.27], [9.416, 2.907, 3.53], [3.803, 7.167, 0.158], [3.109, 3.546, 3.458], [1.46, 1.342, 2.754]]}}, "run_times": ["melt and quench on the learned potential PET-MAD-S 1.6 (with VASP's single points, to correct its pressure), 6 runs (96 to 104 atoms): 7,238 to 11,504 s each on 4 vCPUs (AMD EPYC).", "r²SCAN+rVV10 relaxation in VASP, 6 runs (96 to 104 atoms): 246 to 3,283 s each on 16 vCPUs (AMD EPYC).", "r²SCAN response to a field in VASP, 3 runs (96 to 101 atoms): 1,043 to 1,639 s each on 16 vCPUs (AMD EPYC).", "r²SCAN+rVV10 force constants in VASP, 3 runs (96 to 101 atoms): 333 to 798 s each on 16 vCPUs (AMD EPYC, Intel Xeon).", "r²SCAN+rVV10 elastic constants in VASP, 6 runs (96 to 104 atoms): 488 to 3,379 s each on 16 vCPUs (AMD EPYC, Intel Xeon).", "HSE06 levels in VASP, 4 runs (96 to 104 atoms): 106 to 2,250 s each on 16 vCPUs (AMD EPYC).", "r²SCAN optical spectrum in VASP, 4 runs (96 to 104 atoms): 477 to 1,410 s each on 16 vCPUs (AMD EPYC).", "r²SCAN response to a field in VASP, with no result: 643 s on 16 vCPUs (AMD EPYC)."]}